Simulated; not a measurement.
{"formula": "K2PbO2", "space_group": "P-1", "property": "refractive index and optical absorption", "method": {"name": "r²SCAN by independent particles, moved to HSE06's gap, without excitons, local fields, phonons or spin–orbit coupling", "program": "dft", "known_error": "In our tests on 54 crystals with direct gaps over 1.2 eV, it missed the refractive index measured below the gap by 3% on average, while Abbe numbers were about a quarter too high, and absorption near the edge was often only half the measured."}, "notes": ["If p, d or f levels of Pb form a band edge, spin–orbit coupling mixes them, which can brighten a weak or forbidden transition, though not one that parity forbids, and can shrink the spread between polarisations.", "The onsets share the error of HSE06's gap. In our tests on 150 semiconductors to which it gave 1 to 4 eV, HSE06 missed the measured gap by 0.3 eV on average, and was up to about 1 eV too narrow in ionic ones.", "Coordinates of k are in the reciprocal axes of the conventional cell.", "The remaining notes are on the crystal's structure and ground state.", "The gap in r²SCAN is typically 20 to 30% too narrow, by our tests."], "values": {"refractive_index_at_long_wavelengths": 1.94, "electronic_permittivity": 3.76, "refractive_index_at_589_nm": 2.05, "refractive_index_at_589_nm_by_polarisation": {"at 30° from b": 2.0, "at 47° from c": 2.04, "at 26° from a": 2.1}, "birefringence_at_long_wavelengths": 0.074, "birefringence_at_589_nm": 0.096, "abbe_number": null, "onset_of_direct_absorption_at_1_per_μm_eV": 3.12, "onset_above_band_gap_eV": 0.39, "onset_of_direct_absorption_at_10_per_μm_eV": 3.41, "direct_absorption_at_589_nm_per_μm": 0, "efficiency_of_an_ideal_solar_cell_0.5_μm_thick_by_direct_absorption_percent": 3.4}, "structure": {"cell": {"a": 7.316, "b": 7.525, "c": 9.96, "alpha": 84.86, "beta": 70.05, "gamma": 61.23}, "sites": [["K", "2i", 0.0669, 0.452, 0.1681], ["K", "2i", 0.0793, 0.9269, 0.1736], ["K", "2i", 0.2342, 0.2736, 0.4949], ["K", "2i", 0.3956, 0.568, 0.8617], ["Pb", "2i", 0.2975, 0.7163, 0.475], ["Pb", "2i", 0.3992, 0.0598, 0.8668], ["O", "2i", 0.0568, 0.2176, 0.9857], ["O", "2i", 0.191, 0.5984, 0.3489], ["O", "2i", 0.3369, 0.4801, 0.6306], ["O", "2i", 0.4983, 0.7992, 0.0072]], "relaxed_in": "r²SCAN", "starting_structure": "a calculated one from the Materials Project"}, "ground_state": {"method": "r²SCAN", "program": "dft", "energy_above_hull_meV_per_atom": 0, "magnetic_order": "none"}, "notes_on_the_results": {"notes": ["Every transition is moved up by 0.51 eV, which makes the least direct gap 2.73 eV, as in HSE06. That is also its band gap.", "The transition across r²SCAN's least direct gap, at the zone-boundary point k = (0.5, 0.5, 0.5), is forbidden or nearly so: its Kane energy 2|p|²/m is under 0.01 eV. The first transition at that point whose mean Kane energy is 1 eV or more lies 1.23 eV higher.", "Direct absorption that is under 1 per μm, but can still matter in a thick piece, begins at the least direct gap of 2.73 eV.", "Some polarisation reaches 1 per μm at 3.08 eV, and at 3.36 eV all of them do, a spread of 0.28 eV. The first polarisation lies at 49° from b and the last at 37° from b, 85° apart.", "Up to 10 eV, the mean ε₂, smoothed, has peaks of 3.8 at 4.3 eV, 4.2 at 6.0 eV and 3.3 at 6.8 eV.", "The mean index rises by 0.0993 from 656 to 486 nm, for an Abbe number of 10.5, which doesn't count, since the crystal absorbs at or near those wavelengths.", "Sunlight (AM1.5G) offers 3.7 mA/cm² above the band gap of 2.73 eV, of which a film 500 nm thick on a mirror, with no reflection at its front, absorbs 1.5. With only the radiative loss of a perfect absorber with that gap, a film's efficiency would be 3.4%."]}, "run_times": {"this_property": ["HSE06 single point with band energies (20 atoms, 24 k-points, bands at 4 k-points): 28 s on 32 vCPUs (AMD EPYC).", "r²SCAN single point with independent-particle optics, 2 runs (20 atoms, 48 k-points): 18 s (1 k-point for the optics, 34 empty bands) and 3.4 min (84 empty bands) on 16 vCPUs (AMD EPYC).", "Together these used 74 vCPU-minutes."]}}